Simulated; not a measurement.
{"formula": "CrRuIr6", "space_group": "P4/mmm", "property": "altermagnetism and spin splitting", "method": {"name": "r²SCAN", "program": "dft", "known_error": "Its classing of a given order agreed with a second analysis for all 137 antiferromagnets in our tests, so it is as sure as the calculated order and structure."}, "notes": ["In the calculated order, spins are opposed in all of the Cr–Cr pairs at 3.83 Å and in none at 5.40 Å. The real crystal's pattern can be another.", "The values leave out spin–orbit coupling.", "The remaining notes are on the crystal's structure and ground state.", "r²SCAN puts the magnetic metals Cr, Fe and Co too low in energy beside many of their compounds, so one that has been made can seem unstable, most of all where that element is among its competing phases.", "r²SCAN can give a metal moments that are too large, or that the real one lacks, and can choose the wrong order."], "structure": {"cell": {"a": 5.398, "c": 3.827}, "sites": [["Cr", "1a", 0, 0, 0], ["Ru", "1c", 0.5, 0.5, 0], ["Ir", "2f", 0, 0.5, 0], ["Ir", "4k", 0.2499, 0.2499, 0.5]], "relaxed_in": "r²SCAN", "starting_structure": "a calculated one from the Alexandria database"}, "values": {"is_altermagnet": false, "largest_spin_moment_within_a_sphere_μB": 2.48}, "ground_state": {"method": "r²SCAN", "program": "dft", "energy_above_hull_meV_per_atom": 19, "magnetic_order": "antiferromagnetic"}, "notes_on_the_results": {"notes": ["It isn't an altermagnet, since a translation takes one spin's atoms to the other's, which makes the two spins' bands the same at every k-point. None of the orders that were searched is one."]}}